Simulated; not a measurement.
{"formula": "Li5(PO4)F2", "space_group": "Amm2", "property": "band gap", "method": {"name": "HSE06, without phonons or spin–orbit coupling, but for the values that name the coupling", "program": "dft"}, "notes": ["Coordinates of k are in the reciprocal axes of the conventional cell."], "values": {"band_gap_eV": 8.29, "gap_type": "indirect", "valence_top_at": "zone-boundary point k = (0.5, 1, 0)", "conduction_bottom_at": "Γ", "least_direct_gap_eV": 8.73, "least_direct_gap_at": "Γ", "band_gap_with_spin_orbit_eV": 8.29}, "structure": {"cell": {"a": 5.657, "b": 8.167, "c": 4.704}, "sites": [["Li", "2a", 0, 0, 0], ["Li", "8f", 0.2507, 0.1857, 0.4984], ["P", "2b", 0.5, 0, 0.03], ["O", "4c", 0.2793, 0, 0.2247], ["O", "4e", 0.5, 0.154, 0.8393], ["F", "4d", 0, 0.1802, 0.7633]], "relaxed_in": "r²SCAN", "starting_structure": "a calculated one from the Alexandria database"}, "ground_state": {"method": "r²SCAN", "program": "dft", "energy_above_hull_meV_per_atom": 46, "band_gap_eV": 7.13, "magnetic_order": "none"}, "notes_on_the_results": {"notes": ["Spin–orbit coupling doesn't change the gap in r²SCAN on this structure, and so is taken not to change HSE06's."], "on_the_method": {"known_error": "In our tests on 19 crystals other than halides to which it gave over 6 eV, HSE06 missed the measured gap, mostly an edge of absorption, by 0.65 eV on average, and was usually too narrow."}}, "run_times": {"this_property": ["HSE06 single point with band energies (12 atoms, 48 k-points, bands at 2 k-points): 11 s on 16 vCPUs (Intel Xeon).", "r²SCAN+SOC single point with band energies (12 atoms, 90 k-points, with a search for the band edges over many further k-points): 23 s on 16 vCPUs (Intel Xeon).", "Together these used 9.1 vCPU-minutes.", "Of these, the runs added for a study of the band edges with spin–orbit coupling (methods run: r²SCAN+SOC) used 6.1 vCPU-minutes.", "A calculation may also rest on runs that weren't added for it."]}}